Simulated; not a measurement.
{"formula": "RbTa(AsO4)2", "space_group": "C2/m", "property": "spin–orbit splittings at the band edges", "method": {"name": "r²SCAN with spin–orbit coupling", "program": "dft", "known_error": "In our tests on 11 semiconductors with no atom heavier than tellurium, r²SCAN's split-off energies were typically 5% under the measured ones (in Carrier and Wei, arXiv:cond-mat/0403409), while its gaps are usually too narrow, and its spin splittings have had only one test against measurement (Sakano et al., arXiv:1205.3005)."}, "notes": ["The bands, and so the gap, were made self-consistent with spin–orbit coupling, with no atom moved.", "The crystal has an inversion, which with time reversal keeps every level twofold, so no band's spins are split.", "Coordinates of k are in the reciprocal axes of the conventional cell.", "The remaining notes are on the crystal's structure and ground state.", "In a wide-gap oxide of Ti, V, Nb, Ta, Mo or W, the gap in r²SCAN is typically 0 to 15% below the measured edge of absorption, by our tests."], "structure": {"cell": {"a": 8.721, "b": 5.465, "c": 8.485, "beta": 94.25}, "sites": [["Rb", "2a", 0, 0, 0], ["Ta", "2c", 0, 0, 0.5], ["As", "4i", 0.365, 0, 0.7036], ["O", "4i", 0.2203, 0, 0.5569], ["O", "4i", 0.3141, 0, 0.8838], ["O", "8j", 0.025, 0.2522, 0.3365]], "relaxed_in": "r²SCAN", "starting_structure": "a calculated one, made by putting other elements into a structure from the Materials Project or the Crystallography Open Database and relaxing it with the learned potential PET-OMat"}, "values": {"r²SCAN_gap_without_the_coupling_eV": 3.61, "r²SCAN_gap_with_the_coupling_eV": 3.58, "valence_top_at": "zone-boundary point k = (1, 0, 0)", "conduction_bottom_at": "zone-boundary point k = (1, 0, −0.5)", "valence_spin_splitting_meV": 0, "valence_spin_splitting_coefficient_α_eV_Å": 0, "conduction_spin_splitting_meV": 0, "conduction_spin_splitting_coefficient_α_eV_Å": 0}, "ground_state": {"method": "r²SCAN", "program": "dft", "energy_above_hull_meV_per_atom": 0, "magnetic_order": "none"}, "notes_on_the_results": {"notes": ["Without the coupling, neither edge is a threefold level that lies clear of the other bands, so no split-off energy is given."]}, "run_times": {"this_property": ["r²SCAN+SOC single point with band energies (12 atoms, 50 k-points, with a search for the band edges over many further k-points): 7 s on 16 vCPUs (AMD EPYC)."]}}